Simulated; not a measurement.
{"fragment": "CH2CO", "formula": "C2H2O", "face": "NiSi(010)", "about": "Part of a network of reactions for the thermal atomic layer deposition of NiSi on itself. The slab was cut from the crystal at rev-vdW-DF2's lattice (a = 5.156, b = 3.364, c = 5.600 Å), and is 6.7 Å thick, with its lowest 40% of atoms held and Ni and Si outermost. In rev-vdW-DF2 its surface energy is 16% above that of the lowest face that was tried, (111), at chemical potentials midway between those of the film's equilibria with its two neighbouring solids. In rev-vdW-DF2's tests of this slab with Cl, CO and an adatom, a finer k-mesh than the energies' moved an energy of adsorption by up to 0.01 eV (0.9%), a wider cell (where the site was the same) by 0.05 eV (3.9%), and more held layers by 0.03 eV (2.3%), where the percentages are of those energies' mean size. Large adsorbates in the wide cell also shift the top atoms sideways, by up to 0.5 Å, which those tests don't cover. ", "method": "Plane-wave PAW DFT. rev-vdW-DF2 made the structures and vibrations, from starts that learned potentials proposed, and r²SCAN+rVV10, optB88-vdW and RPBE are single points on those structures. optB88-vdW is close kin to rev-vdW-DF2, so their agreement shows little, and RPBE has no dispersion, so it binds large fragments too weakly. A star marks what is adsorbed. Each fragment is alone in its cell on a clean face, where a film that grows is crowded and rough. Energies are electronic, with no zero-point energy unless they say so. The slab is Ni40Si40, with its lowest 32 atoms held, in a cell of 1.16 nm² by 22.5 Å, with a dipole correction. Its k-mesh is 2×2 shifted for structures and 3×3 shifted for energies, which are extrapolated from a Gaussian smearing of 0.2 eV. Each energy had a search for lower electronic states. rev-vdW-DF2's also tested for a magnet, and the other methods have spin only where it found one. Free molecules and solids were relaxed in rev-vdW-DF2 too, in cells and meshes of their own, and each method has one cutoff for them and the slab. Atoms count as bonded within 1.22 times the sum of their covalent radii plus 0.1 Å, and hollows of different stacking aren't told apart. Wavenumbers are with the slab held still, so by the reduced mass the stretch of a bond to one of its atoms is too low, by up to about half where that atom is much the lighter.", "search": "The learned potential PET-MAD relaxed 112 starts, which were made by docking it at random sites. It then tried 64 changes to the lowest. Another learned potential relaxed 144 more starts. DFT relaxed 4 of the proposed structures.", "known_errors": ["Against 9 binding energies of H, O and small molecules on Ru, Rh and Ir, derived from measurements, the mean absolute error was 0.33 eV (29% of the mean size) in rev-vdW-DF2, 0.49 (43%) in r²SCAN+rVV10, 0.33 (29%) in optB88-vdW and 0.29 (25%) in RPBE. In rev-vdW-DF2, all of them were too strong. RPBE's error is mostly that of NH₃ and two alkanes, which it binds too weakly or not at all. In rev-vdW-DF2, 7 differences between them of over 0.2 eV (0.61 on average) were 25% off, and 100% had the right sign. So rev-vdW-DF2 missed our pass mark (0.2 eV and 25%, with differences under 50% off and 85% right in sign). Trends between faces are barely tested. No measured case had a halogen, a precursor or a large ligand, or was on Mo or a compound.", "A random 75 early fragments were searched again, about three times as hard and from another seed. In rev-vdW-DF2 that found a state over 0.1 eV lower (3% of a mean formation energy) in 6 of them, by at most 0.8 eV. The larger ones among them had had about 50 to 65 starts on PET-MAD, where later ones have 112."], "adsorption_energy_eV": {"reaction": "CH2CO(g) → CH2CO*", "rev-vdW-DF2": -2.54, "r²SCAN+rVV10": -2.95, "optB88-vdW": -2.52, "RPBE": -1.64, "range": "1.31 eV, 54% of their mean size (0.43 eV without RPBE)", "signs": "agree"}, "formation_energy_eV": {"reaction": "2 CH4(g) + H2O(g) → CH2CO* + 4 H2(g)", "rev-vdW-DF2": 1.32, "r²SCAN+rVV10": 1.34, "optB88-vdW": 1.26, "RPBE": 2.31, "range": "1.05 eV, 67% of their mean size (0.08 eV without RPBE)", "signs": "agree"}, "desorption": {"about": "Whole, by detailed balance with an ideal gas, assuming that every collision sticks with no barrier, on 15 sites a nm². It may react sooner. The adsorbate's atoms vibrate harmonically on a rigid slab, with imaginary modes and those under 50 cm⁻¹ raised to that, which understates the entropy of what is loosely bound.", "°C": [200, 300, 400], "rev-vdW-DF2_zero_point_change_on_adsorbing_eV": 0.1, "free_energy_of_adsorption_at_10_Pa_eV": {"rev-vdW-DF2": [-1.13, -0.84, -0.56], "r²SCAN+rVV10": [-1.53, -1.24, -0.96], "optB88-vdW": [-1.1, -0.82, -0.54], "RPBE": [-0.23, 0.06, 0.34]}, "log10_rate_constant_per_s": {"rev-vdW-DF2": [-7.9, -3.4, -0.2], "r²SCAN+rVV10": [-12.2, -6.9, -3.2], "optB88-vdW": [-7.7, -3.2, 0.0], "RPBE": [1.7, 4.6, 6.5], "range": [13.9, 11.5, 9.7], "range_without_RPBE": [4.5, 3.7, 3.2]}}, "in_rev-vdW-DF2": {"bonded": "C to 1 Ni; C to 1 Ni and 1 Si; O to 1 Si", "bonds_to_the_slab_Å": {"C1–Ni(s)": [2.18], "C4–Si(s)": [1.9], "C4–Ni(s)": [2.21], "O5–Si(s)": [1.7]}, "own_bonds_Å": {"C1–H2": 1.09, "C1–H3": 1.09, "C1–C4": 1.39, "C4–O5": 1.37}, "bader_charge_e": -1.47, "bader_charges_e": {"C1": -0.11, "H2": 0.06, "H3": 0.06, "C4": -0.13, "O5": -1.34}, "work_function_eV": {"clean": 5.01, "with_it": 4.85}, "d_band_centre_of_the_bonded_atoms_when_clean_eV": -1.77, "largest_move_of_a_slab_atom_Å": 0.21, "wavenumbers_cm-1": "169 195 277 338 425 473 656 698 856 938 1112 1303 1453 3033 3129", "poses_and_their_eV_above_it_on_the_structures_mesh": [["C to 1 Ni; C to 1 Ni and 1 Si; O to 1 Si", 0.0], ["C to 1 Ni; C to 1 Ni and 2 Si; O to 1 Si", 0.34], ["C to 1 Ni; C to 1 Si; O to 1 Si", 0.39]], "structure_Å": "C1 0.00 0.00 2.17; H2 0.00 0.90 2.80; H3 0.71 -0.79 2.43; C4 -1.11 -0.28 1.39; O5 -2.17 0.59 1.42; Ni(s) 0.61 0.20 0.09; Si(s) -0.91 -1.55 0.00; Si(s) -3.02 1.02 0.01"}, "run_times": ["a search for a fragment's poses with the learned potential PET-MAD (85 atoms): 370 s on 16 vCPUs (Intel Xeon).", "relaxations with a learned potential, and not DFT (85 atoms): 23 s on one shared H100.", "rev-vdW-DF2 relaxation of a slab, 5 runs (80 to 85 atoms): 40 to 221 s each on 16 vCPUs (AMD EPYC, Intel Xeon).", "rev-vdW-DF2 single point on a slab, with a search for lower electronic states, 3 runs (80 to 85 atoms): 25 to 298 s each on 16 vCPUs (AMD EPYC, Intel Xeon).", "r²SCAN+rVV10 single point on a slab, with a search for lower electronic states, 2 runs (80 to 85 atoms): 179 to 243 s each on 16 vCPUs (AMD EPYC, Intel Xeon).", "optB88-vdW single point on a slab, with a search for lower electronic states, 2 runs (80 to 85 atoms): 48 to 52 s each on 16 vCPUs (AMD EPYC, Intel Xeon).", "RPBE single point on a slab, with a search for lower electronic states, 2 runs (80 to 85 atoms): 28 to 52 s each on 16 vCPUs (AMD EPYC, Intel Xeon).", "rev-vdW-DF2 force constants of an adsorbate by finite differences in the DFT code (85 atoms): 671 s on 16 vCPUs (Intel Xeon)."]}